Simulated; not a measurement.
{"material": "amorphous Mg₀.₇La₀.₃O₁.₁₅ on 4H-SiC", "family": "amorphous insulators on GaN and silicon carbide", "design": {"channel": "4H-SiC", "host": "Mg", "guest": "La", "share": 0.3, "nitrogen": 0}, "what": "one cell of amorphous Mg₀.₇La₀.₃O₁.₁₅", "formula": "La16Mg37O61", "method": "Quenched from the melt with the learned potential PET-MAD, which also gave the vibrations, and relaxed with its cell in r²SCAN (our DFT code). The gap with vibrations is from one snapshot, so its difference from the gap at rest is noisy. A gap is at Γ. It passes over one filled level for every 20 anions, and up to as many empty ones that are spread over fewer than ten atoms. The optical permittivity is from r²SCAN in VASP.", "check_against_measurements": {"summary": "Barriers for holes were compared with 18 photoemission values from three groups, mostly of simple oxides on GaN. A change of insulator within one group's values was 0.63 eV off, against 1.03 eV for predicting no change, but among the metal oxides alone it was hardly better than predicting no change. Barriers for electrons failed the same check (1.6 eV off, no better than no change), and oxynitrides, the interface's own dipole and the other properties are unchecked.", "properties": {"barrier for holes": {"bar": "missed, with an error in a change of 0.63 eV, where 0.5 was allowed and predicting no change gives 1.03", "least_change_taken_as_resolved": "0.65 eV"}}, "failed": {"barrier for electrons": "an error in a change of 1.63 eV, against a bar of 0.50 and 1.60 for predicting no change"}}, "known_limit": "Against 12 measured cases on GaN and SiC, ten of this method's conduction edges were within about 0.8 eV, as often high as low. MgO's was about 3 eV too low, and that of an oxide of Al and Ti 1.5 eV too high. So a change in the barrier for electrons between insulators was no better than predicting none.", "caveats": ["By our own rule, a cell is partly crystallised if its cations' strongest Bragg peak is over half a perfect crystal's. Glassy ones have 0.15 to 0.4 of it, and some lie between.", "The hybrid's gaps of these glasses can miss those of real films by about 2 eV either way. Silica's is 9.9 eV against a measured 8.9 (Afanas'ev and Stesmans, 2000), and MgO's barriers on GaN are 2.3 eV for holes and 0.1 for electrons, against a measured 1.2 and 2.8 (Supardan and colleagues, 2019)."], "quench_ps": 14.1, "partly_crystallised": false, "density_g_cm3": 4.297, "optical_permittivity_zz": 3.342, "gap_ev": {"r2scan": 3.689, "hse06": 4.632, "dielectric_dependent_pbe0": 5.803, "dielectric_dependent_pbe0_with_vibrations": 5.42}, "cations": {"La": {"anions_around": 6.75, "median_bond_angstrom": 2.482}, "Mg": {"anions_around": 4.27, "median_bond_angstrom": 1.995}}, "largest_force_left_ev_angstrom": 0.031, "structure_from_learned_potential": {"lattice_angstrom": [[11.682, 0.0, 0.0], [0.0, 11.682, 0.0], [0.0, 0.0, 11.682]], "sites_fractional": [["La", 0.7607, 0.1018, 0.9034], ["O", 0.882, 0.6173, 0.5052], ["O", 0.2749, 0.0426, 0.2712], ["Mg", 0.7392, 0.3702, 0.1998], ["O", 0.496, 0.193, 0.1419], ["O", 0.2662, 0.6484, 0.0285], ["La", 0.1197, 0.2977, 0.9686], ["La", 0.0598, 0.0982, 0.73], ["O", 0.7326, 0.7019, 0.9738], ["Mg", 0.3429, 0.9156, 0.3472], ["O", 0.7257, 0.9163, 0.8513], ["O", 0.2802, 0.8036, 0.2353], ["Mg", 0.493, 0.0661, 0.0338], ["Mg", 0.5153, 0.8517, 0.4806], ["Mg", 0.8472, 0.7899, 0.8672], ["O", 0.2679, 0.483, 0.5665], ["O", 0.904, 0.5211, 0.7328], ["Mg", 0.1351, 0.7492, 0.3238], ["Mg", 0.1156, 0.7139, 0.0636], ["O", 0.1741, 0.6947, 0.477], ["Mg", 0.4585, 0.8557, 0.1344], ["La", 0.8472, 0.6079, 0.1072], ["O", 0.8684, 0.458, 0.2631], ["O", 0.5259, 0.5097, 0.8826], ["La", 0.0744, 0.4728, 0.275], ["Mg", 0.2905, 0.0029, 0.881], ["O", 0.9467, 0.1926, 0.5914], ["O", 0.9907, 0.7017, 0.9432], ["O", 0.7508, 0.0339, 0.3038], ["O", 0.8813, 0.9999, 0.0873], ["O", 0.5291, 0.1972, 0.4858], ["O", 0.2659, 0.5555, 0.2991], ["Mg", 0.0394, 0.9854, 0.4508], ["O", 0.5034, 0.7475, 0.9247], ["Mg", 0.5473, 0.5363, 0.2512], ["Mg", 0.5781, 0.6139, 0.0161], ["O", 0.7707, 0.2561, 0.0769], ["O", 0.502, 0.4572, 0.4032], ["O", 0.0113, 0.8643, 0.3416], ["Mg", 0.2355, 0.9436, 0.1422], ["La", 0.8891, 0.1624, 0.218], ["O", 0.3297, 0.3524, 0.9363], ["Mg", 0.6206, 0.7667, 0.2628], ["O", 0.6598, 0.4952, 0.1233], ["O", 0.7237, 0.097, 0.694], ["O", 0.709, 0.3385, 0.8353], ["Mg", 0.34, 0.7394, 0.9067], ["La", 0.349, 0.3171, 0.5006], ["O", 0.204, 0.201, 0.5768], ["O", 0.8991, 0.9481, 0.5442], ["La", 0.5547, 0.1096, 0.303], ["Mg", 0.6177, 0.339, 0.4476], ["Mg", 0.8325, 0.346, 0.9531], ["Mg", 0.0863, 0.8113, 0.8539], ["O", 0.2249, 0.3049, 0.3398], ["La", 0.8222, 0.7883, 0.4299], ["O", 0.1835, 0.407, 0.1239], ["O", 0.5092, 0.692, 0.1642], ["Mg", 0.6325, 0.8376, 0.9557], ["Mg", 0.2976, 0.4853, 0.0309], ["La", 0.5301, 0.3364, 0.0013], ["O", 0.0678, 0.1628, 0.1241], ["Mg", 0.7448, 0.9445, 0.1637], ["O", 0.9404, 0.4589, 0.0004], ["O", 0.8296, 0.7743, 0.6957], ["Mg", 0.0354, 0.0285, 0.0089], ["O", 0.0949, 0.8838, 0.0742], ["O", 0.741, 0.3926, 0.5429], ["O", 0.7912, 0.795, 0.218], ["O", 0.93, 0.2243, 0.8648], ["O", 0.4346, 0.7036, 0.5079], ["O", 0.154, 0.1012, 0.9062], ["O", 0.3719, 0.9399, 0.5078], ["O", 0.4736, 0.3441, 0.6837], ["O", 0.1287, 0.4531, 0.8145], ["Mg", 0.7384, 0.9159, 0.6826], ["Mg", 0.5626, 0.5936, 0.5038], ["O", 0.0352, 0.6688, 0.2028], ["Mg", 0.3146, 0.4018, 0.2384], ["Mg", 0.1661, 0.1629, 0.2666], ["Mg", 0.9992, 0.5469, 0.8685], ["O", 0.6635, 0.9085, 0.5311], ["O", 0.2424, 0.8517, 0.8394], ["Mg", 0.068, 0.2515, 0.4851], ["Mg", 0.3415, 0.6523, 0.1841], ["O", 0.1306, 0.9589, 0.5942], ["O", 0.6541, 0.6576, 0.378], ["O", 0.9757, 0.9338, 0.8195], ["O", 0.3531, 0.0566, 0.7337], ["O", 0.0843, 0.7296, 0.704], ["O", 0.0098, 0.4085, 0.4645], ["Mg", 0.3136, 0.6006, 0.4516], ["La", 0.7817, 0.1005, 0.5024], ["Mg", 0.6035, 0.4369, 0.7462], ["O", 0.0275, 0.1348, 0.3691], ["O", 0.6013, 0.9426, 0.0838], ["Mg", 0.7929, 0.6187, 0.6551], ["O", 0.7033, 0.2645, 0.3239], ["La", 0.5207, 0.1502, 0.7055], ["O", 0.3597, 0.6559, 0.7588], ["La", 0.3223, 0.462, 0.7657], ["La", 0.8555, 0.3346, 0.6928], ["Mg", 0.9619, 0.8593, 0.1827], ["La", 0.0679, 0.5616, 0.5975], ["O", 0.5101, 0.8931, 0.3059], ["O", 0.5599, 0.1448, 0.9045], ["O", 0.6251, 0.5874, 0.6656], ["O", 0.3642, 0.9596, 0.0333], ["La", 0.2723, 0.794, 0.6358], ["Mg", 0.9788, 0.8515, 0.6588], ["O", 0.4254, 0.4736, 0.1398], ["Mg", 0.2759, 0.0497, 0.585], ["Mg", 0.5244, 0.6528, 0.7857], ["Mg", 0.8495, 0.4667, 0.4328]]}, "structure_after_r2scan": {"lattice_angstrom": [[11.567, 0.105, 0.138], [0.105, 11.701, 0.385], [0.138, 0.385, 11.716]], "sites_fractional": [["La", 0.7599, 0.0964, 0.895], ["O", 0.8809, 0.627, 0.4996], ["O", 0.2133, 0.0059, 0.3093], ["Mg", 0.7428, 0.364, 0.2185], ["O", 0.4921, 0.1794, 0.167], ["O", 0.2622, 0.6382, 0.0311], ["La", 0.1261, 0.2884, 0.9675], ["La", 0.0907, 0.0974, 0.7204], ["O", 0.7287, 0.6972, 0.9664], ["Mg", 0.3346, 0.8945, 0.3538], ["O", 0.7163, 0.9173, 0.8409], ["O", 0.2788, 0.796, 0.2276], ["Mg", 0.4876, 0.0658, 0.0507], ["Mg", 0.5308, 0.8433, 0.4745], ["Mg", 0.8415, 0.7912, 0.8564], ["O", 0.2647, 0.4978, 0.5703], ["O", 0.9027, 0.534, 0.7334], ["Mg", 0.1213, 0.7624, 0.3123], ["Mg", 0.1135, 0.7132, 0.0589], ["O", 0.1718, 0.7155, 0.4642], ["Mg", 0.4433, 0.8501, 0.1393], ["La", 0.8438, 0.6036, 0.104], ["O", 0.866, 0.4588, 0.2731], ["O", 0.5319, 0.5037, 0.8893], ["La", 0.0724, 0.4719, 0.2731], ["Mg", 0.2977, 0.9981, 0.8852], ["O", 0.9697, 0.2092, 0.6041], ["O", 0.989, 0.6991, 0.9409], ["O", 0.7511, 0.014, 0.2943], ["O", 0.8695, 0.9942, 0.0696], ["O", 0.5099, 0.2082, 0.494], ["O", 0.2825, 0.5296, 0.3085], ["Mg", 0.065, 0.9867, 0.426], ["O", 0.4976, 0.7404, 0.9252], ["Mg", 0.5313, 0.5159, 0.2425], ["Mg", 0.5772, 0.6073, 0.0175], ["O", 0.7614, 0.2568, 0.0936], ["O", 0.5316, 0.4693, 0.4072], ["O", 0.9984, 0.8797, 0.3182], ["Mg", 0.2111, 0.9508, 0.1479], ["La", 0.8862, 0.1391, 0.2088], ["O", 0.3298, 0.3458, 0.9363], ["Mg", 0.6146, 0.7574, 0.2651], ["O", 0.6607, 0.4892, 0.1315], ["O", 0.7303, 0.111, 0.6903], ["O", 0.7168, 0.3344, 0.8442], ["Mg", 0.3355, 0.7298, 0.9046], ["La", 0.3499, 0.3423, 0.4911], ["O", 0.2222, 0.2107, 0.5757], ["O", 0.9154, 0.9637, 0.5299], ["La", 0.5618, 0.091, 0.3365], ["Mg", 0.6246, 0.336, 0.4626], ["Mg", 0.8352, 0.3373, 0.9654], ["Mg", 0.0848, 0.8138, 0.8499], ["O", 0.2191, 0.2884, 0.3427], ["La", 0.8191, 0.8213, 0.4258], ["O", 0.1799, 0.3956, 0.124], ["O", 0.5046, 0.6782, 0.1734], ["Mg", 0.6236, 0.8341, 0.95], ["Mg", 0.2987, 0.4763, 0.0272], ["La", 0.5418, 0.3262, 0.012], ["O", 0.0766, 0.1351, 0.1229], ["Mg", 0.7316, 0.9364, 0.154], ["O", 0.9378, 0.454, 0.0033], ["O", 0.8274, 0.7885, 0.6839], ["Mg", 0.0287, 0.0272, 0.9902], ["O", 0.0886, 0.8796, 0.0627], ["O", 0.7579, 0.3744, 0.5499], ["O", 0.7837, 0.7832, 0.2076], ["O", 0.9353, 0.2158, 0.8848], ["O", 0.4238, 0.706, 0.5072], ["O", 0.1622, 0.1011, 0.9009], ["O", 0.39, 0.9439, 0.4981], ["O", 0.4815, 0.3541, 0.6808], ["O", 0.1235, 0.4456, 0.8117], ["Mg", 0.7319, 0.9323, 0.6728], ["Mg", 0.5605, 0.601, 0.5092], ["O", 0.0348, 0.6681, 0.2023], ["Mg", 0.3091, 0.3759, 0.2292], ["Mg", 0.1548, 0.1579, 0.2693], ["Mg", 0.9982, 0.547, 0.8688], ["O", 0.6582, 0.9438, 0.5232], ["O", 0.2434, 0.8523, 0.8409], ["Mg", 0.084, 0.2606, 0.4794], ["Mg", 0.3338, 0.6419, 0.1847], ["O", 0.1478, 0.9674, 0.5821], ["O", 0.6463, 0.7192, 0.4214], ["O", 0.9756, 0.9391, 0.8114], ["O", 0.357, 0.0512, 0.728], ["O", 0.0869, 0.7387, 0.7012], ["O", 0.0229, 0.4218, 0.4665], ["Mg", 0.3059, 0.6138, 0.446], ["La", 0.8166, 0.1338, 0.5037], ["Mg", 0.6104, 0.4357, 0.752], ["O", 0.0109, 0.1528, 0.3722], ["O", 0.5913, 0.9298, 0.075], ["Mg", 0.7916, 0.6336, 0.6489], ["O", 0.712, 0.2495, 0.3457], ["La", 0.5195, 0.1563, 0.7076], ["O", 0.3602, 0.6526, 0.7619], ["La", 0.3234, 0.4599, 0.763], ["La", 0.8745, 0.3421, 0.7086], ["Mg", 0.9492, 0.852, 0.1656], ["La", 0.0644, 0.5779, 0.5931], ["O", 0.5015, 0.8895, 0.2965], ["O", 0.5551, 0.147, 0.9133], ["O", 0.6267, 0.5887, 0.6673], ["O", 0.3516, 0.9702, 0.0471], ["La", 0.2778, 0.8011, 0.6334], ["Mg", 0.9809, 0.8656, 0.6528], ["O", 0.4245, 0.4542, 0.1353], ["Mg", 0.2987, 0.0589, 0.5674], ["Mg", 0.5265, 0.6489, 0.7896], ["Mg", 0.8566, 0.4738, 0.4418]]}, "run_times": ["r²SCAN and HSE06 on the channel's crystal in our DFT code (8 atoms): 8 s on 16 vCPUs (Intel Xeon).", "melt, quench and vibrations of the glass with PET-MAD, 6 runs (114 atoms): 1,351 to 1,488 s each on 4 vCPUs (Intel Xeon).", "r²SCAN relaxation of the glass in our DFT code, 6 runs (114 atoms): 117 to 315 s each on 16 vCPUs (AMD EPYC, Intel Xeon).", "levels of the glass in our DFT code, once with HSE06 and twice with dielectric-dependent PBE0, 6 runs (114 atoms): 293 to 577 s each on 16 vCPUs (AMD EPYC, Intel Xeon).", "melt and quench of the insulator on the channel with PET-MAD, 10 runs (281 atoms): 624 to 1,552 s each on 16 vCPUs (AMD EPYC, Intel Xeon).", "r²SCAN relaxation of the stack in our DFT code, 10 runs (377 atoms): 259 to 656 s each on 16 vCPUs (Intel Xeon)."]}